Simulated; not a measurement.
{"formula": "Bi2MgTiO6", "space_group": "R3", "property": "elastic stiffness", "method": {"name": "r²SCAN, from the stresses under strains of about 1% with the atoms relaxed, at 0 K", "program": "our DFT code", "known_error": "In our tests of r²SCAN on semiconductors and insulators without moments, the bulk modulus was typically 6% from the measured one (167 crystals), and the shear modulus 4%, mostly too high (57)."}, "notes": ["The constants are the independent ones, in Voigt's notation, with x along a and y in the plane of a and b.", "The first three moduli are a polycrystal's, as Hill's means of Reuss's and Voigt's bounds, and they give the sound speeds and the Debye temperature. The hydrostatic bulk modulus is a single crystal's, in the limit of zero pressure. The minimum conductivity is Cahill's estimate of what vibrations alone would carry in the same solid fully disordered, at high temperature, and isn't the crystal's.", "An elastically stable crystal can still have unstable vibrations.", "The values leave out spin–orbit coupling.", "The remaining notes are on the crystal's structure and ground state.", "With spin–orbit coupling a gap in r²SCAN is usually too narrow, so it needn't be nearer the real one than the gap without."], "caution": "Some of these results are doubtful; see the notes after them.", "structure": {"cell": {"a": 5.589, "c": 13.98}, "sites": [["Bi", "3a", 0, 0, 0], ["Bi", "3a", 0, 0, 0.493], ["Mg", "3a", 0, 0, 0.7162], ["Ti", "3a", 0, 0, 0.2173], ["O", "9b", 0.1041, 0.3623, 0.7821], ["O", "9b", 0.1108, 0.7722, 0.2795]], "relaxed_in": "r²SCAN", "starting_structure": "a calculated one from the Materials Project"}, "values": {"bulk_modulus_GPa": 99.5, "shear_modulus_GPa": 43.8, "young_modulus_GPa": 115, "poisson_ratio": 0.31, "elastically_stable": true, "elastic_constants_GPa": {"C11": 215, "C12": 110, "C13": 36.2, "C33": 145, "C44": 40.6, "C14": 26.0, "C15": -4.9}, "density_g_per_cm3": 7.72, "hydrostatic_bulk_modulus_GPa": 94.6, "bulk_modulus_bounds_GPa": [94.6, 104], "shear_modulus_bounds_GPa": [34.7, 52.9], "universal_anisotropy_index": 2.7, "bulk_over_shear_modulus": 2.27, "young_moduli_along_x_y_z_GPa": [115, 115, 137], "linear_compressibilities_along_x_y_z_per_TPa": [2.45, 2.45, 5.68], "longitudinal_sound_speed_km_per_s": 4.52, "transverse_sound_speed_km_per_s": 2.38, "mean_sound_speed_km_per_s": 2.66, "debye_temperature_K": 341, "minimum_lattice_thermal_conductivity_W_per_m_K": 0.95}, "ground_state": {"method": "r²SCAN", "program": "our DFT code", "energy_above_hull_meV_per_atom": 14, "magnetic_order": "none"}, "repeats": [{"of": "small strains", "report": ["VASP relaxed and strained the crystal again, in r²SCAN.", "Elastic constants in GPa (atoms relaxed under strains of about 1%, x along a and y in the plane of a and b): C₁₁ = 218, C₁₂ = 110, C₁₃ = 37.2, C₃₃ = 147, C₄₄ = 42.3, C₁₄ = 25.3, C₁₅ = −4.6.", "A polycrystal, by Hill's mean: bulk modulus 101 GPa, shear modulus 46.0 GPa, Young's modulus 120 GPa, Poisson's ratio 0.30. The crystal is so anisotropic that the mean is only a rough guide, since Reuss's and Voigt's bounds put the shear modulus between 37.7 and 54.2 GPa."], "run_times": {"this_calculation": ["The learned potential PET-OMat, finite-difference Hessian to precondition DFT's relaxation, 5 runs (10 atoms): 9 to 16 s each on 4 vCPUs (AMD EPYC), summing to 71 s."]}}], "notes_on_the_results": {"notes": ["The crystal is so anisotropic that its polycrystal's shear modulus, and what follows from that, is only a rough guide.", "The remaining notes are on the crystal's structure and ground state.", "Without spin–orbit coupling, a wide gap in r²SCAN of an oxide of Bi is typically within about 10% of the measured edge of absorption."]}, "run_times": {"this_property": ["Our DFT code, r²SCAN relaxation in a fixed cell for the elastic constants, 5 runs (10 atoms, 162 k-points): from 12 s (4 steps) to 1.7 min (6 steps) on 4 vCPUs, summing to 5.4 min."]}}